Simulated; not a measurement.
{"formula": "Ca2MgPt3Ga4", "space_group": "P-4m2", "property": "electric field gradients and quadrupole couplings", "method": {"name": "r²SCAN", "program": "dft", "known_error": "These runs use's own PAW data, which differ from the ground state's."}, "notes": ["The gradients are for atoms at rest. Vzz is the tensor's principal value of largest size. A coupling is the size of eQVzz/h, for the isotope's tabulated quadrupole moment Q (Stone, IAEA, INDC(NDS)-0833, 2021). A site's number counts its element's sites in the structure's order.", "Spin–orbit coupling is left out, which can move the gradients at and beside Pt. In our tests it moved some heavy elements' by next to nothing, and Bi's in Bi₂Se₃ by over half."], "caution": "Some of these results are doubtful; see the notes after them.", "values": {"sites": {"Ca": {"Vzz_1e21_V_per_m2": 2.03, "asymmetry": 0.14, "isotope": "43Ca", "quadrupole_coupling_size_MHz": 2.01, "highest_NQR_line_MHz": 0.429}, "Mg": {"Vzz_1e21_V_per_m2": 0.53, "asymmetry": 0.0, "isotope": "25Mg", "quadrupole_coupling_size_MHz": 2.55, "highest_NQR_line_MHz": 0.764}, "Pt1": {"Vzz_1e21_V_per_m2": -4.69, "asymmetry": 0.0, "Vzz_axis": "along c"}, "Pt2": {"Vzz_1e21_V_per_m2": -9.06, "asymmetry": 0.1, "Vzz_axis": "along c (towards a neighbouring Ga)"}, "Ga1": {"Vzz_1e21_V_per_m2": -2.46, "asymmetry": 0.0, "isotope": "69Ga", "quadrupole_coupling_size_MHz": 10.2, "highest_NQR_line_MHz": 5.09}, "Ga2": {"Vzz_1e21_V_per_m2": -2.26, "asymmetry": 0.0, "isotope": "69Ga", "quadrupole_coupling_size_MHz": 9.33, "highest_NQR_line_MHz": 4.67}, "Ga3": {"Vzz_1e21_V_per_m2": -5.73, "asymmetry": 0.66, "isotope": "69Ga", "quadrupole_coupling_size_MHz": 23.7, "highest_NQR_line_MHz": 12.7}}}, "structure": {"cell": {"a": 4.158, "c": 11.107}, "sites": [["Ca", "2g", 0, 0.5, 0.2601], ["Mg", "1a", 0, 0, 0], ["Pt", "1b", 0.5, 0.5, 0], ["Pt", "2g", 0, 0.5, 0.6312], ["Ga", "1c", 0.5, 0.5, 0.5], ["Ga", "1d", 0, 0, 0.5], ["Ga", "2g", 0, 0.5, 0.8542]], "relaxed_in": "r²SCAN", "starting_structure": "a calculated one from the Alexandria database"}, "ground_state": {"method": "r²SCAN", "program": "dft", "energy_above_hull_meV_per_atom": 54, "magnetic_order": "none"}, "notes_on_the_results": {"notes": ["At Pt1, a coarser mesh of k-points changes the gradient by 6%.", "By Löwdin's projections in the DFT code, Pt1's d orbitals hold 9.11 electrons, and dxy + dx²−y² − (dxz + dyz)/2 − dz² is +0.05, with z along the axis of Vzz; Pt2's d orbitals hold 9.04 electrons, and dxy + dx²−y² − (dxz + dyz)/2 − dz² is +0.04, with z along the axis of Vzz. These counts move charge from anions to cations, so they compare only between sites with like neighbours, and to about 0.03 electron. A positive imbalance makes Vzz more positive, but uneven p orbitals, which aren't counted, often outweigh it.", "The gradient at Pt1 and Pt2 is what is left of large parts that cancel.", "At Ca, Mg, Ga1, Ga2 and Ga3, a coarser mesh of k-points may change the gradient by up to a quarter, or by 0.04 × 10²¹ V/m² where it is small.", "We haven't compared a gradient at Pt1 and Pt2 with measurement, so the known error doesn't cover it."]}, "run_times": {"this_property": ["r²SCAN single point with electric field gradients (10 atoms, 1,960 k-points): 91 s on 4 vCPUs (Intel Xeon).", "r²SCAN single point with electric field gradients on a coarser k-mesh as a check (10 atoms, 968 k-points): 37 s on 4 vCPUs (Intel Xeon).", "r²SCAN single point (10 atoms, 432 k-points): 36 s on 4 vCPUs (AMD EPYC).", "Together these used 11 vCPU-minutes."]}}